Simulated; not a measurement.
{"formula": "Ba3AsP", "space_group": "Cmmm", "property": "Bader charges", "method": {"name": "r²SCAN+rVV10, with Bader's analysis of the density", "program": "our DFT code", "known_error": "In our tests on over 100 crystals, our DFT code's and VASP's mean charges of an element differed by 0.01 e in the median, and by about 0.3 e at most, in perchlorates, where our DFT code's match a calculation with all the electrons."}, "notes": ["A Bader charge is not an oxidation state: in a salt it's usually smaller, and in an alloy it also counts how the atoms share the space.", "Our own script averages the atoms' charges, and gives any maximum of the density on a bond between two like atoms of a non-metal or metalloid to those atoms."], "caution": "The crystal's structure or ground state is in some doubt; see the notes after the results.", "values": {"mean_charges_e": {"Ba": 1.27, "As": -1.89, "P": -1.91}, "mean_basin_volumes_Å3": {"Ba": 32.0, "As": 50.2, "P": 45.1}}, "structure": {"cell": {"a": 10.661, "b": 15.816, "c": 4.54}, "sites": [["Ba", "4i", 0, 0.3544, 0], ["Ba", "8q", 0.1842, 0.1148, 0.5], ["As", "2a", 0, 0, 0], ["As", "2c", 0.5, 0, 0.5], ["P", "4e", 0.25, 0.25, 0]], "relaxed_in": "r²SCAN+rVV10", "starting_structure": "a calculated one from the Alexandria database"}, "ground_state": {"method": "r²SCAN+rVV10", "program": "our DFT code", "energy_above_hull_meV_per_atom": 113, "magnetic_order": "none"}, "notes_on_the_results": {"notes": ["The remaining notes are on the crystal's structure and ground state.", "In r²SCAN+rVV10, a gap as narrow as this crystal's is often half the real one, or less."]}, "run_times": {"this_property": ["Our DFT code, r²SCAN+rVV10 single point with Bader charges (10 atoms, 96 k-points): 44 s on 4 vCPUs (Intel Xeon)."]}}